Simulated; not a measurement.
{"formula": "CsTl2CuBr5", "space_group": "I422", "property": "Bader charges", "method": {"name": "r²SCAN+U+rVV10 (U = 3 eV on Cu), with Bader's analysis of the density", "program": "our DFT code", "known_error": "In our tests on over 100 crystals, our DFT code's and VASP's mean charges of an element differed by 0.01 e in the median, and by about 0.3 e at most, in perchlorates, where our DFT code's match a calculation with all the electrons."}, "notes": ["Sites are numbered by element in the order of the structure's list, and are given only where an element's atoms differ by 0.05 e or more.", "A Bader charge is not an oxidation state: in a salt it's usually smaller, and in an alloy it also counts how the atoms share the space.", "Our own script averages the atoms' charges, and gives any maximum of the density on a bond between two like atoms of a non-metal or metalloid to those atoms.", "The values leave out spin–orbit coupling.", "The remaining notes are on the crystal's structure and ground state.", "In our tests on five chlorides and bromides, the gap in r²SCAN with a U was up to 1.5 eV too narrow.", "r²SCAN+U+rVV10 can choose the wrong magnetic order, or give one to a crystal that really has none.", "Where Cu is beyond divalent, the gap and the moments can be false: r²SCAN with a U gave both to LaCuO₃, whose films are paramagnetic metals (Wang et al., arXiv:2504.07369, 2025).", "With a U, an order of the d orbitals can distort a crystal far more than it really does."], "caution": "The crystal's structure or ground state is in some doubt; see the notes after the results.", "structure": {"cell": {"a": 8.79, "c": 14.93}, "sites": [["Cs", "2a", 0, 0, 0], ["Cs", "2b", 0, 0, 0.5], ["Tl", "8j", 0.162, 0.662, 0.25], ["Cu", "4c", 0, 0.5, 0], ["Br", "4e", 0, 0, 0.2575], ["Br", "16k", 0.135, 0.3448, 0.1047]], "relaxed_in": "r²SCAN+U+rVV10 (U = 3 eV on Cu)", "starting_structure": "a calculated one from the Alexandria database"}, "values": {"mean_charges_e": {"Cs": 0.84, "Tl": 0.72, "Cu": 0.73, "Br": -0.6}, "charges_of_unlike_sites_e": {"Br1": -0.69, "Br2": -0.58}, "mean_basin_volumes_Å3": {"Cs": 36.5, "Tl": 29.5, "Cu": 14.4, "Br": 35.7}}, "ground_state": {"method": "r²SCAN+U+rVV10", "program": "our DFT code", "energy_above_hull_meV_per_atom": 22, "magnetic_order": "antiferromagnetic"}, "notes_on_the_results": {"notes": ["The remaining notes are on the crystal's structure and ground state.", "The crystal's relaxation began in space group I4/mcm with 18 atoms in the primitive cell, and didn't keep that symmetry.", "The ground state's band edges weren't searched for again with spin–orbit coupling, so its gap with that may be too wide."]}, "run_times": {"this_property": ["Our DFT code, r²SCAN+U+rVV10 single point with Bader charges (36 atoms, 108 k-points, spin-polarised): 10 min on 16 vCPUs (Intel Xeon)."]}}